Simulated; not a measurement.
{"formula": "Ba2SrReO6", "space_group": "R-3", "property": "relaxed structure and formation energy", "method": {"name": "r²SCAN", "program": "dft", "known_error": "On oxides and halides in our tests, it missed measured formation enthalpies by 0.07 eV per atom and volumes by 1% on average. Its competing phases and elements may have used any of our builds. Put on one zero, their energies agreed within 0.13 meV per atom in nine of ten, but about one magnetic run in fifty ended in another state."}, "notes": ["A learned potential took the relaxation's first steps, and DFT finished it. No distortion of lower symmetry was looked for, except any that an order of spins or orbitals brings, so the crystal may be unstable against one.", "The values with spin–orbit coupling rest on a further run, with no atom moved and the spins started along c. All the others leave it out.", "The hull is built from a list of measured and predicted phases of these elements, in the same method. Most of those were relaxed by a learned potential and then loosely by DFT, which in a few left the potential's cell as it was.", "In our tests the cohesive energies of 22 transition metals missed by 0.4 eV per atom on average, and a compound carries its elements' errors in proportion.", "Through its 9 O, Ba shares faces with 1 Sr and 1 Re, edges with 6 Ba, 3 Sr and 3 Re, and corners with 6 Ba. Through its 6 O, Sr shares faces with 2 Ba, edges with 6 Ba, and corners with 6 Re. Through its 6 O, Re shares faces with 2 Ba, edges with 6 Ba, and corners with 6 Sr.", "The formation energy is relative to bcc Ba, fcc Sr (ferromagnetic in r²SCAN, unlike the real metal; the moments lower that metal by about 8 meV per Sr atom), hcp Re and O₂ molecules.", "Our list of phases has no other structure of this formula, so none was compared.", "Its two gaps alone don't show whether spin–orbit coupling has inverted the bands.", "The magnetic orders were compared without spin–orbit coupling, which is strong on Re, and can change which is lowest.", "r²SCAN can choose the wrong magnetic order, or give one to a crystal that really has none."], "caution": "Some of these results are doubtful; see the notes after them.", "values": {"formation_energy_eV_per_atom": -2.699, "energy_above_hull_meV_per_atom": 0, "cohesive_energy_eV_per_atom": 5.74, "band_gap_eV": 0.15, "gap_is_direct": false, "least_direct_gap_eV": 0.25, "density_g_per_cm3": 6.82, "volume_Å3_per_atom": 15.69, "magnetic_order": "ferromagnetic", "kind_of_order_is_decided_in_this_method": true, "net_moment_μB_per_formula_unit": 1.0, "formation_energy_with_spin_orbit_eV_per_atom": -2.695, "band_gap_with_spin_orbit_eV": 0.07, "dimensions_of_bonding": 3, "is_polar": false, "nearest_neighbours_Å": {"Re–O": 1.92, "Sr–O": 2.42, "Ba–O": 2.72}, "neighbours": {"Ba": "9 O (3 at 2.72, 3 at 2.97 and 3 at 3.08 Å) [3 more O at 3.42 Å]", "Sr": "6 O at 2.42 Å [SrO₆ octahedron]", "Re": "6 O at 1.92 Å [ReO₆ octahedron]", "O": "1 Re at 1.92 Å, 1 Sr at 2.42 Å and 3 Ba (1 at 2.72, 1 at 2.97 and 1 at 3.08 Å)"}, "shortest_distances_of_other_pairs_Å": {"Ba–Re": 3.6, "Ba–Sr": 3.67}, "lowest_mixture_of_other_formulas": [{"formula": "Ba11Re4O24", "space_group": "I4_1/a", "share_of_atoms": 0.709, "formation_energy_eV_per_atom": -2.668, "structure_is_by_analogy": true}, {"formula": "Sr11Re4O24", "space_group": "I4_1/a", "share_of_atoms": 0.191, "formation_energy_eV_per_atom": -2.702, "structure_is_from": "the Materials Project"}, {"formula": "SrO", "space_group": "Fm-3m", "share_of_atoms": 0.092, "formation_energy_eV_per_atom": -2.976, "structure_is_from": "the Materials Project"}, {"formula": "Re", "share_of_atoms": 0.008}], "energy_above_that_mixture_meV_per_atom": -16}, "structure": {"cell": {"a": 6.116, "c": 14.531}, "sites": [["Ba", "6c", 0, 0, 0.2523], ["Sr", "3a", 0, 0, 0], ["Re", "3b", 0, 0, 0.5], ["O", "18f", 0.0415, 0.4635, 0.2414]], "relaxed_in": "r²SCAN", "before_relaxation": {"source": "a calculated one, made by putting other elements into a structure from the Materials Project or the Crystallography Open Database and relaxing it with the learned potential PET-OMat", "space_group": "C2/m", "cell": {"a": 10.52, "b": 6.098, "c": 6.182, "beta": 124.91}, "sites": [["Ba", "4i", 0.2469, 0, 0.7391], ["Sr", "2a", 0, 0, 0], ["Re", "2d", 0, 0.5, 0.5], ["O", "4i", 0.2813, 0, 0.2167], ["O", "8j", 0.0367, 0.2747, 0.3173]]}}, "notes_on_the_results": {"notes": ["The crystal's relaxation began in space group C2/m with 10 atoms in the primitive cell, and didn't keep that symmetry, though it ended within 0.03 Å of some that it had lacked.", "The relaxed crystal is itself among the listed phases, one from OQMD.", "The band gap is indirect, from a point near k = (0.5, 0, 0.17) to a point near k = (0.08, 0.1, 0.07). Both edges of the gap belong to the majority spin. The least direct gap within one spin lies at a point near k = (0.27, 0.11, 0.12). Here k is in the reciprocal axes of the conventional cell.", "Without a U, the gap in r²SCAN of a compound with moments on an open d shell can be several times too narrow."]}, "run_times": {"relaxation_and_ground_state": ["The learned potential PET-MAD, first guess at the structure, which DFT may not use (10 atoms): 17 s on 4 vCPUs (AMD EPYC).", "r²SCAN single point, 4 runs (10 atoms): from 8 s (5×5×5 k-mesh, light settings) to 20 s (128 k-points, spin-polarised, light settings) on 4 vCPUs, summing to 55 s.", "r²SCAN single point, 13 runs (spin-polarised): from 8 s (20 atoms, 64 k-points, light settings) to 38 s (20 atoms, 280 k-points) on 16 vCPUs (AMD EPYC), summing to 4.2 min.", "r²SCAN relaxation, 4 runs (spin-polarised): from 27 s (10 atoms, 6×6×6 k-mesh, 9 steps) to 76 s (20 atoms, 120 k-points, 9 steps) on 16 vCPUs, summing to 3.6 min.", "r²SCAN single point with band energies, 4 runs (10 atoms, spin-polarised): from 11 s (80 k-points, bands at 19 k-points) to 26 s (252 k-points, bands at 422 k-points) on 16 vCPUs, summing to 81 s.", "r²SCAN+SOC single point with band energies, 2 runs (10 atoms, 80 k-points): 15 s (bands at 19 k-points) and 17 s (with a search for the band edges over many further k-points) on 16 vCPUs (AMD EPYC).", "Together these used 2.7 vCPU-hours."]}}